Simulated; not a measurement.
{"formula": "Sc8Cu2Ga", "space_group": "C2/m", "property": "relaxed structure and formation energy", "method": {"name": "r²SCAN", "program": "dft", "known_error": "On alloys and other crystals with few anions or none in our tests, it missed measured formation enthalpies by 0.05 eV per atom and volumes by 1.5% on average. Its competing phases and elements may have used any of our builds. Put on one zero, their energies agreed within 0.13 meV per atom in nine of ten, but about one magnetic run in fifty ended in another state."}, "notes": ["A learned potential took the relaxation's first steps, and DFT finished it. No distortion of lower symmetry was looked for, except any that an order of spins or orbitals brings, so the crystal may be unstable against one.", "The hull is built from a list of measured and predicted phases of these elements, in the same method. Most of those were relaxed by a learned potential and then loosely by DFT, which in a few left the potential's cell as it was.", "In our tests the cohesive energies of 22 transition metals missed by 0.4 eV per atom on average, and a compound carries its elements' errors in proportion.", "The states at the Fermi level are averaged over about 0.1 eV.", "A label such as Sc1 counts that element's sites, in the structure's order.", "The formation energy is relative to hcp Sc (ferromagnetic in r²SCAN, unlike the real metal; the moments lower that metal by about 40 meV per Sc atom), fcc Cu and α-Ga.", "Our list of phases has no other structure of this formula, so none was compared."], "caution": "Some of these results are doubtful; see the notes after them.", "structure": {"cell": {"a": 17.565, "b": 3.298, "c": 8.181, "beta": 103.24}, "sites": [["Sc", "4i", 0.1191, 0, 0.477], ["Sc", "4i", 0.1942, 0, 0.8544], ["Sc", "4i", 0.3699, 0, 0.853], ["Sc", "4i", 0.466, 0, 0.265], ["Cu", "4i", 0.2548, 0, 0.3746], ["Ga", "2a", 0, 0, 0]], "relaxed_in": "r²SCAN", "before_relaxation": {"source": "a calculated one from the Alexandria database", "space_group": "C2/m", "cell": {"a": 17.612, "b": 3.305, "c": 8.18, "beta": 103.55}, "sites": [["Sc", "4i", 0.118, 0, 0.4779], ["Sc", "4i", 0.1927, 0, 0.8591], ["Sc", "4i", 0.3699, 0, 0.8494], ["Sc", "4i", 0.4658, 0, 0.2675], ["Cu", "4i", 0.2541, 0, 0.3704], ["Ga", "2a", 0, 0, 0]]}}, "values": {"formation_energy_eV_per_atom": -0.164, "energy_above_hull_meV_per_atom": 97, "cohesive_energy_eV_per_atom": 4.06, "band_gap_eV": 0.0, "states_at_fermi_level_per_eV_per_atom": 0.78, "unenhanced_sommerfeld_coefficient_mJ_per_K2_per_mol_of_atoms": 1.84, "density_g_per_cm3": 4.01, "volume_Å3_per_atom": 20.97, "magnetic_order": "antiferromagnetic", "kind_of_order_is_decided_in_this_method": false, "net_moment_μB_per_formula_unit": 0.0, "dimensions_of_bonding": 3, "is_polar": false, "nearest_neighbours_Å": {"Cu–Cu": 2.67, "Sc–Cu": 2.7, "Sc–Ga": 2.85}, "neighbours": {"Sc1": "3 Cu (1 at 2.70 and 2 at 2.80 Å) and 9 Sc at 3.07 to 3.30 Å [anticuboctahedron]", "Sc2": "2 Cu at 2.79 Å and 10 Sc at 3.07 to 3.31 Å [anticuboctahedron]", "Sc3": "2 Ga at 2.85 Å, 2 Cu at 3.02 Å and 9 Sc at 3.09 to 3.41 Å", "Sc4": "2 Ga at 2.89 Å (69° apart) and 11 Sc at 3.21 to 3.76 Å", "Cu": "2 Cu at 2.67 Å and 7 Sc at 2.70 to 3.02 Å", "Ga": "8 Sc (4 at 2.85 and 4 at 2.89 Å) and 2 Ga at 3.30 Å"}, "lowest_mixture_of_other_formulas": [{"formula": "Sc2Cu", "space_group": "Pnma", "share_of_atoms": 0.545, "formation_energy_eV_per_atom": -0.205, "structure_is_by_analogy": true}, {"formula": "Sc2Ga", "space_group": "P6_3/mmc", "share_of_atoms": 0.273, "formation_energy_eV_per_atom": -0.543, "structure_is_by_analogy": true}, {"formula": "Sc", "share_of_atoms": 0.182}], "energy_above_that_mixture_meV_per_atom": 97}, "notes_on_the_results": {"notes": ["The magnetic order is undecided, since the lowest states are too close to rank with confidence. DFT often gives a metal weak moments that the real one lacks, so this one's may not be real."]}, "run_times": {"relaxation_and_ground_state": ["The learned potential PET-MAD, first guess at the structure, which DFT may not use (11 atoms): 17 s on 4 vCPUs (AMD EPYC).", "r²SCAN single point, 2 runs (11 atoms): 11 s (150 k-points, light settings) and 29 s (60 k-points, spin-polarised) on 4 vCPUs (AMD EPYC).", "r²SCAN single point, 21 runs: from 13 s (11 atoms, 480 k-points) to 3.9 min (44 atoms, 60 k-points, spin-polarised, light settings) on 16 vCPUs (AMD EPYC), summing to 30 min.", "r²SCAN relaxation, 2 runs (11 atoms, 192 k-points, 5 steps): 17 s and 56 s (spin-polarised) on 16 vCPUs (AMD EPYC).", "r²SCAN single point with band energies (22 atoms, 240 k-points, bands at 169 k-points, spin-polarised): 2.3 min on 16 vCPUs (AMD EPYC).", "Together these used 9.1 vCPU-hours."]}}